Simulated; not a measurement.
{"formula": "CeGd2TaO7", "space_group": "Cmcm", "property": "magnetic ground state among collinear orders", "method": {"name": "r²SCAN+U (U = 1 eV on Ce)", "program": "dft", "known_error": "On oxides and halides of Ce and uranium we have tested it on only two measured magnets, which are too few to give its error."}, "notes": ["The moments are spins alone, and a site's is that within a sphere whose radius is about 0.4 of its atom's shortest bond.", "The values with spin–orbit coupling rest on a further run, with no atom moved and the spins started along c. All the others leave it out. A small change in Ce's spin doesn't show that the coupling matters little.", "The electrons with a U may settle in several states, and this is the lowest that a search found in this cell. The moment on Ce is the spin alone, without the orbital moment, which opposes the spin and is usually larger.", "In our tests on UO₂, CeO₂ and CeF₃, the gap in r²SCAN+U was about 1 to 3 eV too narrow (against the measured gaps in Chen and Kaltsoyannis, J. Phys. Chem. C 126, 11426, 2022; Lukens et al., Chemical Science, 2023; and Itoh et al., Journal of Luminescence, 2009).", "With spin–orbit coupling a gap in r²SCAN+U is usually too narrow, so it needn't be nearer the real one than the gap without."], "caution": "Some of these results are doubtful; see the notes after them.", "structure": {"cell": {"a": 7.586, "b": 10.665, "c": 7.619}, "sites": [["Ce", "4a", 0, 0, 0], ["Gd", "8g", 0.233, 0.2669, 0.25], ["Ta", "4b", 0, 0.5, 0], ["O", "4c", 0, 0.1407, 0.25], ["O", "4c", 0, 0.4397, 0.25], ["O", "4c", 0, 0.8662, 0.25], ["O", "16h", 0.1912, 0.3754, 0.5315]], "relaxed_in": "r²SCAN+U (U = 1 eV on Ce)", "starting_structure": "a guess, made by putting other elements into another crystal's structure, and relaxing or resizing it with learned potentials"}, "values": {"magnetic_order": "antiferromagnetic", "kind_of_order_is_decided_in_this_method": false, "net_moment_μB_per_formula_unit": 0.0, "site_moments_μB": {"Ce": [0.94, -0.94], "Gd": [6.83, -6.83]}, "with_spin_orbit": {"sizes_of_spin_moments_μB": {"Ce": 0.93, "Gd": 6.8}}, "without_it_on_the_same_k_points": {"sizes_of_spin_moments_μB": {"Ce": 0.94, "Gd": 6.83}}, "list_of_orders": [{"order": "the ground state's order (spins opposed in all of the Gd–Gd pairs at 3.54 Å, half of the Ce–Gd pairs at 3.73 Å, all of the Ce–Ce pairs at 3.81 Å, all of the Gd–Gd pairs at 3.84 Å, all at 5.34 Å and none at 5.39 Å)", "energy_meV_per_magnetic_atom": -1.3}, {"order": "spins opposed in all of the Gd–Gd pairs at 3.54 Å, half of the Ce–Gd pairs at 3.73 Å, all of the Ce–Ce pairs at 3.81 Å, all of the Gd–Gd pairs at 3.84 Å, none at 5.34 Å and none at 5.39 Å", "energy_meV_per_magnetic_atom": -1.3}, {"order": "spins opposed in all of the Gd–Gd pairs at 3.54 Å, half of the Ce–Gd pairs at 3.73 Å, none of the Ce–Ce pairs at 3.81 Å, all of the Gd–Gd pairs at 3.84 Å, all at 5.34 Å and none at 5.39 Å", "energy_meV_per_magnetic_atom": -1.2}, {"order": "Ce opposed to Gd (spins opposed in none of the Gd–Gd pairs at 3.54 Å, all of the Ce–Gd pairs at 3.73 Å, none of the Ce–Ce pairs at 3.81 Å, none of the Gd–Gd pairs at 3.84 Å, none at 5.34 Å and none at 5.39 Å)", "energy_meV_per_magnetic_atom": -0.3}, {"order": "parallel spins", "energy_meV_per_magnetic_atom": 0}]}, "ground_state": {"method": "r²SCAN+U", "program": "dft", "energy_above_hull_meV_per_atom": 0}, "notes_on_the_results": {"notes": ["By their coarse meshes of k-points, the list's energies can be several meV off.", "The magnetic order is undecided, since the lowest states are too close to rank with confidence. One of them has a net moment of 1.0 μB per formula unit, and the values are for another. Spins are opposed in all of the Gd–Gd pairs at 3.54 Å and in half of the Ce–Gd pairs at 3.73 Å. The spins form (111) layers 1.1 to 1.3 Å apart, two up and two down.", "This is the lowest state found from 17 collinear starts. The list's distances and energies, per Ce or Gd atom, are from rougher runs with fewer k-points, on the structure relaxed from parallel spins. With the full k-points, and relaxed only where that promised a gain, this state lies 1.3 meV per Ce or Gd atom below parallel spins. Relaxing this order promised next to no gain, so its structure is the one to which the parallel start relaxed. In the rougher runs, an opposed order at −1.3 meV per Ce or Gd atom has a gap in r²SCAN+U that is 0.09 eV wider than parallel spins'. The list leaves out further states, from −0.9 up."]}}